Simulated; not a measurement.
{"formula": "Co3PdGa4", "space_group": "Pmmm", "property": "electric field gradients and quadrupole couplings", "method": {"name": "r²SCAN", "program": "our DFT code", "known_error": "In our tests on 74 crystals, none a known magnet or with a U, 83 quadrupole couplings lay typically 10% from the measured ones, but small ones can be far off, and in four salts with nearly degenerate d orbitals Fe's Mössbauer splittings were mostly 1.6 to 3 times too large."}, "notes": ["The gradients are for atoms at rest. Vzz is the tensor's principal value of largest size. A coupling is the size of eQVzz/h, for the isotope's tabulated quadrupole moment Q (Stone, IAEA, INDC(NDS)-0833, 2021). A site's number counts its element's sites in the structure's order.", "The gradient at Pd is what is left of large parts that cancel. In our repeats of gradients over 0.3 × 10²¹ V/m² that passed our other checks, our DFT code's and VASP's sizes differed by over a quarter at 3 of 36 sites of Pd and 12 of 55 of Pt.", "The gradients are those of the magnetic state, whose order, uneven filling of the orbitals or slight distortion can give a site a gradient or an asymmetry that the structure's symmetry forbids. Where it makes a site's atoms differ, the largest is given. An NQR line leaves out the hyperfine field of that order, which would split it.", "The remaining notes are on the crystal's structure and ground state.", "r²SCAN puts the magnetic metals Cr, Fe and Co too low in energy beside many of their compounds, so one that has been made can seem unstable, most of all where that element is among its competing phases.", "r²SCAN can give a metal moments that are too large, or that the real one lacks, and can choose the wrong order."], "caution": "Some of these results are doubtful; see the notes after them.", "structure": {"cell": {"a": 2.87, "b": 4.182, "c": 8.347}, "sites": [["Co", "1a", 0, 0, 0], ["Co", "2r", 0, 0.5, 0.2507], ["Pd", "1c", 0, 0, 0.5], ["Ga", "1f", 0.5, 0.5, 0], ["Ga", "1h", 0.5, 0.5, 0.5], ["Ga", "2s", 0.5, 0, 0.2348]], "relaxed_in": "r²SCAN", "starting_structure": "a calculated one from the Alexandria database"}, "values": {"sites": {"Co1": {"Vzz_1e21_V_per_m2": -1.31, "asymmetry": 0.33, "isotope": "59Co", "quadrupole_coupling_size_MHz": 13.3, "highest_NQR_line_MHz": 2.81}, "Co2": {"Vzz_1e21_V_per_m2": -1.62, "asymmetry": 0.05, "isotope": "59Co", "quadrupole_coupling_size_MHz": 16.4, "highest_NQR_line_MHz": 3.51}, "Pd": {"Vzz_1e21_V_per_m2": 1.17, "asymmetry": 0.06, "isotope": "105Pd", "quadrupole_coupling_size_MHz": 18.7, "highest_NQR_line_MHz": 5.62}, "Ga1": {"Vzz_1e21_V_per_m2": -0.61, "asymmetry": 0.82, "Vzz_axis": "along b", "isotope": "69Ga", "quadrupole_coupling_size_MHz": 2.52, "highest_NQR_line_MHz": 1.39}, "Ga2": {"Vzz_1e21_V_per_m2": -1.06, "asymmetry": 0.01, "Vzz_axis": "along c", "isotope": "69Ga", "quadrupole_coupling_size_MHz": 4.38, "highest_NQR_line_MHz": 2.19}, "Ga3": {"Vzz_1e21_V_per_m2": 0.33, "asymmetry": 0.94, "Vzz_axis": "along a", "isotope": "69Ga", "quadrupole_coupling_size_MHz": 1.37, "highest_NQR_line_MHz": 0.778}}}, "ground_state": {"method": "r²SCAN", "program": "our DFT code", "energy_above_hull_meV_per_atom": 55, "magnetic_order": "antiferromagnetic", "kind_of_order_is_decided_in_this_method": false}, "notes_on_the_results": {"notes": ["At Ga3, a coarser mesh of k-points changes the gradient by 11%.", "By Löwdin's projections, Ga1's p orbital along the axis of Vzz holds 0.81 electrons, and the two across it 0.81 each on average; Ga2's p orbital along the axis of Vzz holds 0.83 electrons, and the two across it 0.79 each on average; Ga3's p orbital along the axis of Vzz holds 0.80 electrons, and the two across it 0.81 each on average. These counts move charge from anions to cations, so they compare only between sites with like neighbours, and to about 0.03 electron. In our tests an imbalance of under 0.2 electron followed the gradient poorly.", "At Co1, Co2 and Pd, a coarser mesh of k-points may change the gradient by up to a quarter, or by 0.04 × 10²¹ V/m² where it is small.", "Where the asymmetry is near 1, Vzz's sign and axis say little.", "The remaining notes are on the crystal's structure and ground state.", "The magnetic order is undecided, since the lowest states are too close to rank with confidence.", "Against the structure on which the magnetic orders were first compared, the lowest one's relaxation strains the crystal by up to 2.8%."]}, "run_times": {"this_property": ["Our DFT code, r²SCAN single point with electric field gradients, 2 runs (16 atoms, spin-polarised): 96 s (420 k-points) and 4.2 min (880 k-points) on 16 vCPUs (Intel Xeon).", "Our DFT code, r²SCAN single point (16 atoms, 480 k-points, spin-polarised): 2.3 min on 16 vCPUs (Intel Xeon).", "Together these used 2.2 vCPU-hours."]}}